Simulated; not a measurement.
{"material": "amorphous SiO₂/largely crystalline HfO₂ with an oxide layer of 50% La and 50% Nb", "family": "dipole layers between amorphous silica and largely crystalline hafnia", "design": {"dopant": "La", "codopant": "Nb", "share": 50}, "added_cations_1e14_per_cm2": {"La": 3.63, "Nb": 3.63}, "method": "Learned potentials made this structure. NEP89 quenched the two films, and PET-MAD relaxed them, and then, with every mass set to 25 u, melted the middle of the stack at 5000 K, held it at 3200 K for 4.5 ps, cooled it to 1400 K in 9 ps and then to 100 K, and relaxed it. r²SCAN at 500 eV (PAW, Γ point, dipole correction) then relaxed it for up to 12 steps, towards 0.12 eV/Å. Atoms tagged 0 stayed where the potentials put them, and those tagged 2 moved as one body. The undoped stacks' and crystalline oxides' values were calculated beforehand in the DFT code, with the same PAW files. A threshold shift is the vacuum step of a blank, which is the same stack with a layer of HfO₂, less this stack's.", "check_against_measurements": "This method missed its check: for six elements, differences between mean shifts were 0.32 V off, where 0.25 was allowed and predicting no change gives 0.44. That supports a large change's direction, and not its size. The other quantities are unchecked. No measured shift was compared for Nb.", "limits": "There is no silicon channel, gate metal or fixed charge, and the layer was put at the interface by hand. The potentials have no explicit long-range electrostatics. PET-MAD's energies favour large dipoles more than r²SCAN's do, so it probably exaggerates differences between layers. The slab's free faces can set its gap. The melt's height is fixed by an assumed volume for each oxide, which the added thickness mostly repeats.", "note": "This is one small glass. Its step scatters from glass to glass by 0.6 to 1.2 V, depending on the layer, so only the mean of many is a prediction. A state's shares are as the DFT code divides it among the atoms, and another division would give other shares.", "zero_of_the_shifts": "The blank only adds HfO₂ to HfO₂, which should shift nothing, yet its vacuum step lies 0.26 ± 0.05 V from that of the stack with no layer, for an unknown cause. So the zero of these shifts is unsure by about that much, and those from the blank were mostly more negative than the measured ones.", "threshold_shift_of_all_cells_V": {"mean": -0.347, "standard_error": 0.067, "cells": 127, "mean_from_the_stack_with_no_layer": -0.077}, "r2SCAN": {"vacuum_step_hafnia_less_silica_eV": -1.705, "slab_gap_eV": 3.662, "highest_filled_state_shares": {"O": 0.95, "Si": 0.01, "Hf": 0.03, "La": 0.0, "Nb": 0.01}, "lowest_empty_state_shares": {"O": 0.35, "Si": 0.0, "Hf": 0.11, "La": 0.0, "Nb": 0.53}, "threshold_shift_V": 0.317, "largest_force_left_eV_per_angstrom": 0.031, "dopants": {"La": {"effective_coordination_number": 4.79, "oxygen_bond_angstrom": 2.402, "share_of_its_oxygens_on_Si": 0.4, "share_of_its_oxygens_on_Hf": 0.6}, "Nb": {"effective_coordination_number": 4.88, "oxygen_bond_angstrom": 1.938, "share_of_its_oxygens_on_Si": 0.48, "share_of_its_oxygens_on_Hf": 0.48}}, "Si_O_Si_bridges": 39, "oxygens_on_one_Si": 18, "O_O_bonds": 0}, "structure_from_the_learned_potentials": {"cell_angstrom": [10.5, 10.5, 30.0], "elements": "O O O Si O O Si Si O O O O O O Si O O Si Si O O O Si O O Si Si Si Si O O O Si Si O O O O O O O O O Si O Si O O O O O O Si Si Si O Si O Si O Si O O Si O Si Si O O O O O O O Hf O O O Hf O O O Hf O O O O Hf Hf Hf O Hf Hf Hf O Hf Hf O Hf O Hf Hf O O O Hf Hf O O O O O Hf O O O Hf O O O Hf Hf O Hf O Hf Hf O O O O O O O O O Hf O O O O O O O O O O O O O O La O Nb O O La Nb La Nb O O O La O Nb O O", "tags": "001010111011001110000110000011110101011110001100110011000111111100001100212122211211121222112121112111212212211112122212222121111112221122221212111111111111111111111111", "positions_angstrom": [[1.993, 1.491, 9.052], [4.124, 2.274, 7.655], [3.788, 7.2, 14.63], [9.264, 4.665, 6.13], [10.361, 1.249, 11.358], [5.684, 2.677, 5.623], [6.128, 10.013, 8.995], [3.535, 4.018, 11.442], [8.303, 0.236, 10.561], [8.797, 4.752, 7.685], [10.382, 9.212, 12.482], [0.711, 5.665, 9.677], [2.145, 7.383, 8.115], [10.11, 0.345, 8.807], [6.554, 5.048, 11.277], [1.973, 7.748, 12.923], [3.52, 3.472, 9.919], [0.971, 0.713, 8.044], [4.201, 2.12, 6.049], [4.209, 0.537, 5.687], [8.827, 8.846, 6.14], [5.481, 9.73, 15.033], [9.404, 1.276, 9.988], [0.707, 1.694, 6.761], [6.186, 9.282, 6.119], [2.077, 8.446, 6.882], [9.853, 7.606, 6.45], [4.667, 9.713, 6.508], [4.544, 0.162, 14.05], [6.638, 6.644, 11.226], [7.676, 4.766, 12.4], [6.926, 4.55, 9.743], [0.854, 7.152, 9.079], [7.974, 3.44, 13.315], [7.365, 2.613, 7.754], [2.842, 2.95, 12.46], [4.688, 10.034, 8.096], [4.453, 7.68, 11.979], [0.106, 6.454, 12.108], [0.985, 8.175, 10.346], [0.596, 1.065, 13.706], [10.065, 7.369, 8.076], [2.804, 2.816, 5.476], [7.881, 3.848, 8.672], [5.897, 0.638, 10.175], [8.645, 0.881, 17.563], [1.689, 9.894, 7.487], [1.978, 3.761, 7.753], [0.441, 3.862, 11.622], [5.088, 4.46, 11.722], [3.549, 8.567, 6.207], [7.71, 10.076, 8.143], [3.525, 8.036, 13.263], [0.958, 5.302, 11.226], [2.926, 2.761, 8.622], [8.186, 3.61, 5.457], [1.425, 3.113, 6.368], [5.99, 8.603, 9.798], [10.059, 0.307, 12.687], [7.575, 2.327, 12.148], [5.898, 8.053, 11.323], [1.675, 3.191, 18.709], [7.027, 1.401, 20.81], [0.74, 7.985, 11.931], [9.304, 6.249, 5.714], [7.235, 2.443, 6.132], [7.643, 9.903, 6.533], [7.726, 0.898, 5.841], [8.948, 2.791, 9.568], [2.567, 5.355, 11.519], [0.268, 4.088, 5.797], [0.856, 7.983, 5.898], [8.327, 4.903, 24.49], [6.979, 8.284, 20.71], [1.782, 3.15, 24.114], [4.414, 3.076, 18.866], [8.324, 1.404, 24.486], [0.311, 10.152, 22.729], [9.697, 8.401, 23.016], [4.247, 1.416, 20.812], [9.528, 1.391, 20.812], [0.309, 3.153, 22.727], [5.52, 8.352, 19.28], [9.302, 10.302, 18.743], [10.048, 1.596, 17.231], [3.034, 10.158, 22.531], [1.753, 8.39, 20.002], [1.783, 10.151, 24.116], [1.783, 6.65, 24.11], [7.034, 6.651, 24.118], [1.509, 4.006, 14.542], [3.004, 3.064, 20.355], [4.449, 8.403, 23.013], [2.731, 10.185, 20.303], [3.077, 8.403, 24.482], [5.693, 1.354, 19.198], [3.576, 6.967, 16.633], [9.432, 6.452, 18.659], [7.03, 3.151, 24.115], [4.357, 5.106, 16.895], [8.364, 6.791, 20.434], [0.513, 4.873, 18.382], [0.634, 1.402, 24.542], [3.539, 9.656, 13.305], [3.078, 4.901, 24.481], [9.697, 1.401, 23.015], [0.352, 1.604, 19.124], [5.886, 8.405, 24.543], [5.559, 3.15, 22.725], [5.342, 1.291, 17.189], [1.736, 1.485, 20.712], [3.742, 1.012, 15.18], [4.313, 10.091, 16.74], [3.036, 6.653, 22.527], [5.181, 8.251, 17.192], [5.562, 6.653, 22.728], [4.444, 1.401, 23.015], [0.636, 4.904, 24.54], [1.589, 6.23, 17.113], [8.285, 10.152, 22.532], [7.032, 10.152, 24.115], [9.695, 4.902, 23.015], [8.328, 8.401, 24.488], [5.227, 4.936, 18.792], [0.636, 8.399, 24.541], [2.775, 6.761, 20.483], [8.129, 10.106, 20.448], [6.796, 6.494, 18.906], [4.037, 6.723, 18.88], [4.086, 4.904, 20.768], [6.683, 3.95, 19.985], [8.284, 6.652, 22.532], [0.312, 6.651, 22.721], [5.885, 4.901, 24.54], [10.053, 8.018, 15.629], [9.005, 4.907, 20.999], [4.448, 4.901, 23.011], [5.883, 1.401, 24.541], [3.03, 3.147, 22.528], [3.076, 1.403, 24.491], [1.396, 5.426, 20.07], [8.281, 3.155, 22.531], [9.477, 8.416, 20.862], [5.564, 10.152, 22.722], [7.672, 1.884, 18.447], [5.434, 1.062, 13.067], [6.956, 3.342, 14.544], [6.734, 4.349, 17.373], [2.669, 8.852, 16.708], [4.208, 8.437, 20.885], [8.539, 0.228, 13.254], [5.125, 3.082, 15.749], [4.224, 10.133, 18.888], [8.02, 5.677, 17.287], [9.639, 4.857, 16.691], [1.585, 0.092, 18.639], [7.845, 8.986, 14.863], [6.92, 0.613, 11.834], [0.528, 8.675, 17.73], [0.966, 2.907, 13.235], [8.009, 0.013, 16.398], [6.662, 10.014, 19.017], [9.656, 3.452, 19.156], [0.147, 6.009, 14.9], [9.541, 3.462, 13.744], [8.226, 3.074, 20.408], [6.626, 9.137, 12.313], [7.632, 6.695, 15.881]]}, "structure_after_r2SCAN": {"cell_angstrom": [10.5, 10.5, 30.0], "elements": "O O O Si O O Si Si O O O O O O Si O O Si Si O O O Si O O Si Si Si Si O O O Si Si O O O O O O O O O Si O Si O O O O O O Si Si Si O Si O Si O Si O O Si O Si Si O O O O O O O Hf O O O Hf O O O Hf O O O O Hf Hf Hf O Hf Hf Hf O Hf Hf O Hf O Hf Hf O O O Hf Hf O O O O O Hf O O O Hf O O O Hf Hf O Hf O Hf Hf O O O O O O O O O Hf O O O O O O O O O O O O O O La O Nb O O La Nb La Nb O O O La O Nb O O", "tags": "001010111011001110000110000011110101011110001100110011000111111100001100212122211211121222112121112111212212211112122212222121111112221122221212111111111111111111111111", "positions_angstrom": [[1.993, 1.491, 9.052], [4.124, 2.274, 7.655], [3.761, 7.373, 14.598], [9.264, 4.665, 6.13], [10.398, 1.288, 11.302], [5.684, 2.677, 5.623], [6.139, 10.024, 8.971], [3.569, 4.045, 11.441], [8.307, 0.286, 10.511], [8.797, 4.752, 7.685], [10.35, 9.269, 12.458], [0.735, 5.689, 9.713], [2.145, 7.383, 8.115], [10.11, 0.345, 8.807], [6.584, 5.082, 11.253], [2.019, 7.963, 12.86], [3.512, 3.488, 9.92], [0.971, 0.713, 8.044], [4.201, 2.12, 6.049], [4.209, 0.537, 5.687], [8.827, 8.846, 6.14], [5.662, 10.044, 14.932], [9.421, 1.31, 9.96], [0.707, 1.694, 6.761], [6.186, 9.282, 6.119], [2.077, 8.446, 6.882], [9.853, 7.606, 6.45], [4.667, 9.713, 6.508], [4.614, 0.42, 14.004], [6.618, 6.68, 11.253], [7.766, 4.802, 12.317], [6.924, 4.587, 9.714], [0.854, 7.152, 9.079], [8.035, 3.449, 13.194], [7.365, 2.613, 7.754], [2.883, 3.022, 12.495], [4.688, 10.034, 8.096], [4.483, 7.886, 11.975], [0.216, 6.539, 12.143], [0.963, 8.237, 10.295], [0.711, 1.072, 13.658], [10.065, 7.369, 8.076], [2.804, 2.816, 5.476], [7.881, 3.848, 8.672], [5.898, 0.668, 10.115], [9.088, 1.302, 17.466], [1.689, 9.894, 7.487], [1.978, 3.761, 7.753], [0.498, 3.93, 11.663], [5.128, 4.482, 11.71], [3.549, 8.567, 6.207], [7.71, 10.076, 8.143], [3.563, 8.262, 13.24], [1.024, 5.356, 11.261], [2.926, 2.761, 8.622], [8.186, 3.61, 5.457], [1.425, 3.113, 6.368], [6.031, 8.619, 9.779], [10.117, 0.397, 12.651], [7.57, 2.387, 12.025], [5.955, 8.125, 11.317], [2.137, 3.591, 18.626], [7.484, 1.804, 20.733], [0.747, 8.088, 11.877], [9.304, 6.249, 5.714], [7.235, 2.443, 6.132], [7.643, 9.903, 6.533], [7.726, 0.898, 5.841], [8.969, 2.826, 9.55], [2.637, 5.419, 11.522], [0.268, 4.088, 5.797], [0.856, 7.983, 5.898], [8.791, 5.31, 24.403], [7.44, 8.686, 20.634], [2.247, 3.557, 24.027], [4.895, 3.47, 18.762], [8.789, 1.81, 24.399], [0.775, 10.558, 22.642], [10.162, 8.807, 22.929], [4.712, 1.822, 20.726], [9.993, 1.788, 20.73], [0.773, 3.559, 22.64], [5.984, 8.746, 19.209], [9.747, 10.73, 18.658], [10.497, 2.013, 17.143], [3.498, 10.565, 22.444], [2.214, 8.789, 19.969], [2.248, 10.558, 24.03], [2.248, 7.056, 24.023], [7.498, 7.057, 24.031], [1.504, 4.159, 14.543], [3.474, 3.463, 20.26], [4.914, 8.81, 22.926], [3.181, 10.578, 20.239], [3.542, 8.81, 24.396], [6.146, 1.734, 19.112], [3.997, 7.337, 16.635], [9.891, 6.842, 18.586], [7.494, 3.557, 24.028], [4.81, 5.5, 16.844], [8.825, 7.188, 20.344], [0.939, 5.252, 18.311], [1.099, 1.808, 24.456], [3.553, 9.858, 13.423], [3.542, 5.307, 24.394], [10.161, 1.808, 22.928], [0.818, 1.999, 19.032], [6.35, 8.811, 24.456], [6.024, 3.556, 22.638], [5.744, 1.609, 17.117], [2.2, 1.896, 20.633], [3.935, 1.31, 15.191], [4.626, 10.464, 16.714], [3.5, 7.059, 22.44], [5.614, 8.661, 17.105], [6.026, 7.059, 22.641], [4.909, 1.807, 22.928], [1.101, 5.31, 24.453], [2.065, 6.581, 17.091], [8.749, 10.558, 22.445], [7.497, 10.558, 24.028], [10.16, 5.308, 22.928], [8.792, 8.808, 24.401], [5.713, 5.339, 18.714], [1.101, 8.805, 24.454], [3.233, 7.151, 20.408], [8.584, 10.508, 20.366], [7.254, 6.903, 18.821], [4.5, 7.122, 18.809], [4.551, 5.299, 20.681], [7.155, 4.373, 19.925], [8.748, 7.058, 22.445], [0.776, 7.057, 22.634], [6.35, 5.308, 24.453], [10.388, 8.301, 15.734], [9.49, 5.31, 20.912], [4.913, 5.308, 22.924], [6.348, 1.807, 24.454], [3.495, 3.553, 22.441], [3.54, 1.809, 24.404], [1.854, 5.834, 19.979], [8.746, 3.561, 22.444], [9.939, 8.819, 20.758], [6.028, 10.559, 22.635], [8.114, 2.288, 18.371], [5.385, 1.215, 12.868], [7.042, 3.41, 14.445], [7.205, 4.73, 17.311], [3.044, 9.164, 16.725], [4.676, 8.821, 20.815], [8.591, 0.371, 13.207], [5.328, 3.402, 15.762], [4.677, 10.502, 18.848], [8.47, 6.064, 17.168], [10.108, 5.291, 16.587], [2.053, 0.487, 18.564], [8.027, 9.286, 14.924], [6.923, 0.662, 11.76], [0.894, 9.038, 17.726], [0.994, 2.979, 13.287], [8.425, 0.4, 16.346], [7.12, 10.408, 18.949], [10.107, 3.839, 19.074], [0.876, 6.504, 14.894], [9.57, 3.273, 13.639], [8.682, 3.47, 20.332], [6.708, 9.211, 12.28], [7.88, 7.02, 15.79]]}, "run_times": ["melt and quench of 2 cells with the learned potential PET-MAD, 64 runs (168 atoms): 2,417 to 5,120 s each on 4 vCPUs (AMD EPYC, Intel Xeon).", "r²SCAN relaxation, 127 runs (168 atoms): 125 to 1,059 s each on 16 vCPUs (AMD EPYC, Intel Xeon).", "HSE06 single point, 4 runs (168 atoms): 414 to 1,059 s each on 16 vCPUs (AMD EPYC, Intel Xeon)."]}